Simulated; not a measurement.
{"formula": "PoO2", "space_group": "Fm-3m", "property": "dielectric response", "method": {"name": "r²SCAN perturbation theory, at 0 K", "program": "dft", "known_error": "In our tests against measurements, in r²SCAN, electronic permittivities of main-group and closed-shell compounds were typically 4% too high (65 crystals), but no tested crystal had Po."}, "notes": ["The indices and the reflectance, at normal incidence, hold well below the gap and above the vibrations, and the polarisability is by Clausius and Mossotti's relation.", "The listed frequencies are harmonic, at Γ and transverse, with each degenerate set given once. Stability away from Γ wasn't calculated.", "The values leave out spin–orbit coupling.", "The remaining notes are on the crystal's structure and ground state.", "A real form can lie above another if it is made at high pressure or temperature. DFT can also misrank two forms, as r²SCAN puts rutile above anatase, and hcp Co above bcc.", "Nearly all the compounds of Po from which the hull is built are copies of like elements' compounds, so a missing competing phase is likelier than usual.", "Without spin–orbit coupling, the gap in r²SCAN of a compound of Pb, Bi or Po can be far wider than the real one, as it is in PbTe and Bi₂Te₃.", "With spin–orbit coupling a gap in r²SCAN is usually too narrow, so it needn't be nearer the real one than the gap without."], "caution": "Some of these results are doubtful; see the notes after them.", "structure": {"cell": {"a": 5.453}, "sites": [["Po", "4a", 0, 0, 0], ["O", "8c", 0.25, 0.25, 0.25]], "relaxed_in": "r²SCAN", "starting_structure": "a measured one from the Crystallography Open Database"}, "values": {"static_permittivity": null, "electronic_permittivity": 7.45, "ionic_permittivity": null, "refractive_index": 2.73, "principal_refractive_indices": [2.73, 2.73, 2.73], "birefringence": 0.0, "reflectance_below_the_gap": 0.215, "electronic_polarisability_Å3_per_formula_unit": 6.61, "static_permittivity_tensor": null, "electronic_permittivity_tensor": [[7.45, 0, 0], [0, 7.45, 0], [0, 0, 7.45]], "born_charges_e": [{"site": "Po", "mean": 6.7}, {"site": "O", "mean": -3.35}], "infrared_active_frequencies_cm-1": [77], "permittivity_that_each_adds": null, "other_optical_frequencies_cm-1": [465], "highest_polar_longitudinal_frequency_cm-1": 519}, "ground_state": {"method": "r²SCAN", "program": "dft", "energy_above_hull_meV_per_atom": 73, "magnetic_order": "none"}, "notes_on_the_results": {"notes": ["The static permittivity is too unsure to count as a result. It rests on a polar vibration so soft, at 77 cm⁻¹, that a small error in the forces would change it by more than a fifth. As calculated, the static permittivity would be 335.", "The lowest optical vibration's kinetic energy is 87% O and 13% Po, and the highest one's 100% O.", "The structure's symmetry forbids piezoelectricity.", "The remaining notes are on the crystal's structure and ground state.", "Its volume ends 9% smaller than in the measured structure from which it began, which is beyond the usual error.", "The crystal lies 73 meV per atom above another structure of this formula, one built by analogy with a form of TeO₂, in space group Pbca."]}, "run_times": {"this_property": ["r²SCAN DFPT Γ-point phonons, permittivity and Born charges with their ground state (3 atoms, 6×6×6 k-mesh, 6×6×6 k-mesh for the field's response in a reduced basis, 10×10×10 k-mesh for the sum of the electric susceptibility): 22 s on 4 vCPUs (Intel Xeon 6975P-C).", "r²SCAN DFPT Γ-point phonons with their ground state (3 atoms, 1,024 k-points): 1.9 min on 4 vCPUs (AMD EPYC 7R43).", "Together these used 9.3 vCPU-minutes."]}}